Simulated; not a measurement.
{"film": "amorphous ZnSnO₃", "guest": "Pd", "method": "Plane-wave PAW DFT in our DFT code, at Γ, in fixed periodic cells with one added atom of the guest. Many starts were proposed by a learned potential, and r²SCAN found every structure here, with a cutoff of 330 eV, coarse grids and a held total spin. Energies are single points at those structures, with a free spin and the program's search for lower electronic states, in r²SCAN, r²SCAN+rVV10 and PBEsol at 570 eV, and in HSE06 and DD-PBE0 at 510 eV. (The cutoffs are smooth, and the program's warnings quote their upper ends, 10% higher.) Another method may prefer another site, spin or path than r²SCAN's. DD-PBE0 is PBE0 with 1/ε∞ of exact exchange, here 0.24. A full shell with a wide gap was tested for a magnetic state only in r²SCAN. There is no spin–orbit coupling, and no thermal or zero-point term. A cell's highest filled and lowest empty Kohn–Sham levels are given where they lie at the guest, shifted for its images, which can put them outside the gap.", "cells": "The film is modelled by 6 periodic cells, with no surface, which were chosen from 8 for a low energy and a wide gap. First the learned potential PET-MAD-S 1.6 quenched them from the melt at a median rate of about 60 K/ps, with springs to keep hot anions from pairing. r²SCAN, in an earlier build of our DFT code, then aged each by keeping whichever of over 100 local disturbances lowered it, and r²SCAN+rVV10 relaxed it to zero stress. This record uses 2 of them.", "check_against_measurements": "We found no measured energy of solution or charge level to check these against. Ten ions' bonds in silica, two silicate glasses and As₂Se₃ were a mean of 3.7% from those in X-ray absorption, and mostly too long, which missed our mark of 3%. The measured ions have compensating charges nearby, which these lack, and six are in a glass of another composition.", "known_errors": "Cells scatter by a median 0.14 eV, and in 10 trials another seed's first search moved the stablest energy by a mean of 0.15 eV (each about 6% of a typical one), and at worst by 0.65 eV. In cells four times as large, 9 energies at charge +1 moved by a mean of 0.02 eV (about 1%), 16 at +2 by 0.10 eV (2%), and 10 at higher charges by 0.25 eV (5%), and at worst by 0.53 eV. About a tenth of charged sites have a potential that is centred away from the guest, and can be further off. VASP's r²SCAN, at the same structures, differed from 21 energies of solution by a mean of 0.04 eV (1.5%). A search twice as hard found a site over 0.1 eV lower for 16 of 81 charges, and ended that much higher for 3. Real films have rarer and deeper sites, and other defects, than a few small cells do, and their density may differ.", "film_alone": {"atoms_in_a_cell": {"O": 63, "Sn": 21, "Zn": 21}, "density_g_per_cm3": 6.42, "r²SCAN_permittivity_at_Γ_as_a_median_of_three_cells": {"static": 15.03, "optical": 4.12}, "gap_at_Γ_eV": {"r²SCAN": 1.27, "r²SCAN+rVV10": 1.23, "PBEsol": 0.72, "HSE06": 2.41, "DD-PBE0": 3.04}}, "definitions": "An energy of solution is that of moving one atom from its own crystal (fcc Pd, relaxed in each semilocal method on a dense mesh), or from the vacuum, to the lowest site found in a cell. Any electrons go to or from the middle of that method's gap. A real contact sets another Fermi level, and each eV higher adds the charge × 1 eV, so a negative energy needn't mean that the metal dissolves. A charge is the whole cell's, and needn't be the guest's oxidation state. Its images are corrected by Kumagai and Oba's scheme. Charges from −1 to +2 were tried. A learned potential relaxed over 100 starts in a cell, in its voids and its bonds, and at each charge r²SCAN relaxed the lowest few and some others. In cell 1 r²SCAN also started from low sites found there for Cu. In cell 2 r²SCAN also started from low sites found there for Cu. The guest replaces no atom, so a slow reaction with the film could end lower. A charge has values only if r²SCAN leaves no loose electron, hole or spin in the film in at least half of the cells, though the film's own bonds may take up or give a pair of electrons. A level under 0 or over the gap lies in a band. Two of the film's atoms count as bonded up to 0.33 Å over their covalent radii's sum, unless both are Si, Ge, B or P and they share two or more N, O or C neighbours. A bond is listed as broken or made only if their distance also changes by over 0.5 Å, and a metal's contacts with metals, Si or Ge aren't listed.", "references'_moments_μB": {"an_atom_of_its_crystal": {"r²SCAN": 0.4, "r²SCAN+rVV10": 0.4, "PBEsol": 0.2}}, "methods_agree_on": {"the_stablest_charge": true, "the_sign_from_its_crystal": false, "the_sign_from_the_free_atom": true}, "charges_with_no_value": {"−1": "In r²SCAN an electron lies in the film, away from the guest, in most or all of the cells.", "+1": "In r²SCAN an electron lies in the film, away from the guest, in most or all of the cells."}, "doubts": ["Some of these results are doubtful; see the notes after them."], "notes_on_the_results": {"doubts": ["At charge 0 in cell 2, in r²SCAN, r²SCAN+rVV10, PBEsol, HSE06 and DD-PBE0, an electron lies in the film, away from the guest.", "At charge 0 in cell 2, the program questions the state or energy in HSE06 and DD-PBE0 (gap_may_close).", "At charge 0, the cells' sites rank quite differently in PBEsol than in r²SCAN, so the mean there is probably too high, and its levels unsure."]}, "run_times": ["the guest's starting places, by geometry alone, 2 runs: 5 to 6 s each on 4 vCPUs (AMD EPYC 9755).", "relaxations with a learned potential, and not DFT, 16 runs (106 atoms): 3 to 13 s each on one shared H100.", "relaxations at each charge, in r²SCAN at the searches' cutoff, in our DFT code, 2 runs (106 atoms): 122 to 132 s each on one H100.", "relaxations at each charge, in r²SCAN at the searches' cutoff, in our DFT code, 6 runs (106 atoms): 102 to 932 s each on 4 vCPUs (AMD EPYC 9755).", "single points in r²SCAN, then r²SCAN+rVV10, then PBEsol, with the search for lower states, in our DFT code, 6 runs (105 to 106 atoms): 123 to 342 s each on 8 vCPUs (AMD EPYC, AMD EPYC 9755).", "single points in HSE06, then DD-PBE0, with the search for lower states, in our DFT code, 2 runs (105 atoms): 32 to 37 s each on one H200.", "relaxations of the film with the guest taken out, in r²SCAN at the searches' cutoff, in our DFT code, 2 runs (105 atoms): 234 to 264 s each on 4 vCPUs (AMD EPYC 9755).", "single points in r²SCAN, with the search for lower states, in our DFT code, 2 runs (105 atoms): 85 to 118 s each on 8 vCPUs (AMD EPYC 9755).", "single points in HSE06, then DD-PBE0, with the search for lower states, in our DFT code, 4 runs (106 atoms): 31 to 40 s each on one H100.", "the free atom in r²SCAN, in our DFT code (1 atoms): 465 s on 8 vCPUs (AMD EPYC).", "the free atom in r²SCAN+rVV10, in our DFT code (1 atoms): 400 s on 8 vCPUs (AMD EPYC).", "the free atom in PBEsol, in our DFT code (1 atoms): 123 s on 8 vCPUs (AMD EPYC).", "the free atom in HSE06, in our DFT code (1 atoms): 120 s on 8 vCPUs (AMD EPYC).", "the free atom in DD-PBE0, in our DFT code (1 atoms): 157 s on 8 vCPUs (Intel Xeon).", "the guest's own crystal, relaxed in r²SCAN, in our DFT code (1 atoms): 10 s on 8 vCPUs (AMD EPYC).", "the guest's own crystal, relaxed in r²SCAN+rVV10, in our DFT code (1 atoms): 13 s on 8 vCPUs (AMD EPYC).", "the guest's own crystal, relaxed in PBEsol, in our DFT code (1 atoms): 11 s on 8 vCPUs (AMD EPYC)."]}